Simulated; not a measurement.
{"formula": "La2MgCo2", "space_group": "Immm", "property": "orbital make-up of the electronic states", "method": {"name": "r²SCAN, with Löwdin's projections of the states", "program": "our DFT code", "known_error": "In our tests on 61 crystals, our DFT code and VASP agreed within 0.05 eV on a centre and 1 point on a share nine times in ten, but another choice of orbitals often changes a share by 10 to 60% of itself, and typically moves a centre by 0.1 eV, or by 0.3 for an early metal's d and 0.7 for a metal's p."}, "notes": ["Our DFT code projects the states on free atoms' orbitals, made orthogonal by Löwdin's method, and our own script averages over energy, so counts and shares are approximate.", "A shell's centre is the mean energy of the middle 80% of its filled states, over all its element's atoms, and its marks are the means around their 10% and 90% points. Its count includes its share of the bonds, so a formally empty shell has one too.", "Energies are from the Fermi level, and states are counted down to −12 eV, or −17 for La 5d. A shell may have gaps between its marks, so its centre is a mean and needn't be a level. Weight in a distant band can pull a mark far out, and the centre too.", "Densities of states are of both spins, and are converged to about 5%, except beside narrow peaks and in dips. Those at the Fermi level are averaged over about 0.1 eV, so beside a steep edge they take in its tail.", "The rest of the states lies in shells that aren't named, such as most elements' outer s, or in no orbital, as between the atoms. Most metals' empty p shells aren't projected on, so their neighbours' counts and shares take in part of that weight.", "The d shell of La is wide enough to take in part of the neighbours' states, so its weight in the filled states and at the Fermi level can be too high.", "The f shell of La is empty in the free atom, so its count is mixed in from other states, and its weight in the filled states and at the Fermi level depends much on the projection.", "The remaining notes are on the crystal's structure and ground state.", "r²SCAN puts the magnetic metals Cr, Fe and Co too low in energy beside many of their compounds, so one that has been made can seem unstable, most of all where that element is among its competing phases.", "r²SCAN can give a metal moments that are too large, or that the real one lacks, and can choose the wrong order."], "caution": "The crystal's structure or ground state is in some doubt; see the notes after the results.", "structure": {"cell": {"a": 4.411, "b": 5.869, "c": 8.865}, "sites": [["La", "4i", 0, 0, 0.2957], ["Mg", "2b", 0, 0.5, 0.5], ["Co", "4g", 0, 0.3095, 0]], "relaxed_in": "r²SCAN", "starting_structure": "a guess, made by putting other elements into a known structure and scaling its cell"}, "values": {"filled_shells": {"La 5d": {"electrons_per_atom": 2.6, "centre_eV": -1.76, "lower_mark_eV": -3.6, "upper_mark_eV": -0.4}, "La 4f": {"electrons_per_atom": 0.2, "centre_eV": -1.22, "lower_mark_eV": -2.7, "upper_mark_eV": -0.3}, "Co 3d": {"electrons_per_atom": 7.9, "centre_eV": -1.83, "lower_mark_eV": -3.1, "upper_mark_eV": -0.6}}, "states_at_the_fermi_level_per_eV_per_atom": 0.48, "mean_states_per_eV_per_atom_in_ranges_from_the_fermi_level": {"−1.5 to 0 eV": 1.23, "−0.3 to 0 eV": 0.65, "0 to 0.3 eV": 0.66, "0 to 1.5 eV": 1.09}, "shares_at_the_fermi_level_percent": {"La 5d": 42, "Co 3d": 33, "La 4f": 4, "the rest": 21}, "states_at_the_fermi_level_per_eV_per_atom_of_its_element": {"La 5d": 0.5, "La 4f": 0.046, "Co 3d": 0.4}}, "ground_state": {"method": "r²SCAN", "program": "our DFT code", "energy_above_hull_meV_per_atom": 138, "magnetic_order": "antiferromagnetic"}, "notes_on_the_results": {"notes": ["Within 1.5 eV of the Fermi level the density of states, per eV and atom and averaged over about 0.1 eV, is highest (1.84) at the lower end of that range. Within 1.5 eV of the Fermi level it is lowest (0.46) at −0.05 eV.", "The remaining notes are on the crystal's structure and ground state.", "Another structure of this formula, one from Alexandria in space group Cmmm, lies 83 meV per atom below the crystal.", "In its magnetic order, a distortion strains the crystal by up to 2.0% and shifts atoms by up to 0.09 Å, which is averaged out in the structure that is given."]}, "run_times": {"this_property": ["Our DFT code, r²SCAN single point with density of states (10 atoms, 245 k-points, 1,440-point k-mesh for the density of states, spin-polarised): 2.0 min on 16 vCPUs (AMD EPYC)."]}}